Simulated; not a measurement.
{"material": "amorphous SiO₂/largely crystalline HfO₂ with an oxide layer of 75% Zr and 25% Na", "family": "dipole layers between amorphous silica and largely crystalline hafnia", "design": {"dopant": "Zr", "codopant": "Na", "share": 25}, "added_cations_1e14_per_cm2": {"Na": 1.81, "Zr": 5.44}, "method": "Learned potentials made this structure. NEP89 quenched the two films, and PET-MAD relaxed them, and then, with every mass set to 25 u, melted the middle of the stack at 5000 K, held it at 3200 K for 4.5 ps, cooled it to 1400 K in 9 ps and then to 100 K, and relaxed it. r²SCAN at 500 eV (PAW, Γ point, dipole correction) then relaxed it for up to 12 steps, towards 0.12 eV/Å. Atoms tagged 0 stayed where the potentials put them, and those tagged 2 moved as one body. The undoped stacks' and crystalline oxides' values were calculated beforehand in the DFT code, with the same PAW files. A threshold shift is the vacuum step of a blank, which is the same stack with a layer of HfO₂, less this stack's.", "check_against_measurements": "This method missed its check: for six elements, differences between mean shifts were 0.32 V off, where 0.25 was allowed and predicting no change gives 0.44. That supports a large change's direction, and not its size. The other quantities are unchecked. No measured shift was compared for Na. No measured shift was compared for Zr.", "limits": "There is no silicon channel, gate metal or fixed charge, and the layer was put at the interface by hand. The potentials have no explicit long-range electrostatics. PET-MAD's energies favour large dipoles more than r²SCAN's do, so it probably exaggerates differences between layers. The slab's free faces can set its gap. The melt's height is fixed by an assumed volume for each oxide, which the added thickness mostly repeats.", "note": "This is one small glass. Its step scatters from glass to glass by 0.6 to 1.2 V, depending on the layer, so only the mean of many is a prediction. A state's shares are as the DFT code divides it among the atoms, and another division would give other shares.", "zero_of_the_shifts": "The blank only adds HfO₂ to HfO₂, which should shift nothing, yet its vacuum step lies 0.26 ± 0.05 V from that of the stack with no layer, for an unknown cause. So the zero of these shifts is unsure by about that much, and those from the blank were mostly more negative than the measured ones.", "threshold_shift_of_all_cells_V": {"mean": -0.462, "standard_error": 0.076, "cells": 128, "mean_from_the_stack_with_no_layer": -0.198}, "r2SCAN": {"vacuum_step_hafnia_less_silica_eV": -0.796, "slab_gap_eV": 3.831, "highest_filled_state_shares": {"O": 0.95, "Si": 0.0, "Hf": 0.04, "Zr": 0.0, "Na": 0.0}, "lowest_empty_state_shares": {"O": 0.4, "Si": 0.01, "Hf": 0.17, "Zr": 0.4, "Na": 0.02}, "threshold_shift_V": -0.172, "largest_force_left_eV_per_angstrom": 0.087, "dopants": {"Na": {"effective_coordination_number": 3.82, "oxygen_bond_angstrom": 2.396, "share_of_its_oxygens_on_Si": 0.62, "share_of_its_oxygens_on_Hf": 0.25}, "Zr": {"effective_coordination_number": 4.6, "oxygen_bond_angstrom": 2.047, "share_of_its_oxygens_on_Si": 0.41, "share_of_its_oxygens_on_Hf": 0.5}}, "Si_O_Si_bridges": 42, "oxygens_on_one_Si": 12, "O_O_bonds": 0}, "structure_from_the_learned_potentials": {"cell_angstrom": [10.5, 10.5, 29.0], "elements": "O O O Si O O Si O O Si Si Si O O Si Si O Si O Si O Si Si Si O O Si O Si O O O Si Si O O Si O O Si O O Si O O O O O O O O O O Si O Si Si O O Si O O O O O O O O Si O O O O Hf Hf O O O O O O O O Hf Hf O O Hf O O O Hf O O O O Hf Hf O O O O Hf O Hf O O O Hf O Hf Hf O O O O O Hf Hf Hf O O O Hf Hf O O Hf O Hf O O O Hf O Hf O O O O Hf O Hf O O Zr Zr Na O Zr Zr Zr O O O O O O Na O O O O O Zr", "tags": "011011110011110001000010000011011101011110111101000011001110011110001010212112212221211212111111112222111222212212111221122122111222221121122211111111111111111111111", "positions_angstrom": [[9.99, 1.163, 5.315], [6.932, 7.941, 13.583], [4.933, 0.662, 12.911], [6.334, 0.602, 7.105], [10.324, 8.207, 9.242], [6.99, 10.401, 15.003], [5.173, 1.292, 11.432], [0.523, 9.067, 13.31], [8.33, 4.993, 7.808], [7.31, 4.896, 9.072], [10.329, 1.692, 9.224], [1.693, 9.284, 12.242], [9.56, 6.708, 14.516], [10.153, 3.011, 10.162], [10.016, 8.405, 7.696], [2.273, 7.023, 6.925], [2.165, 5.665, 6.027], [9.532, 2.464, 13.823], [5.89, 4.426, 8.391], [10.462, 2.546, 6.104], [2.137, 4.033, 8.097], [7.879, 7.685, 5.882], [3.753, 3.86, 11.481], [8.198, 4.75, 6.191], [9.816, 9.944, 7.195], [5.176, 10.099, 6.553], [4.969, 8.501, 6.775], [7.59, 0.715, 6.087], [6.473, 8.902, 14.827], [7.793, 3.984, 10.306], [8.616, 7.689, 7.319], [5.091, 2.927, 11.506], [9.067, 3.547, 11.238], [0.367, 7.3, 10.459], [2.608, 6.528, 8.45], [6.641, 0.884, 10.902], [9.007, 10.452, 5.87], [2.466, 2.81, 11.503], [3.47, 4.74, 10.158], [7.583, 10.474, 9.925], [1.588, 0.342, 11.836], [3.49, 7.952, 6.331], [6.014, 7.791, 9.723], [9.617, 7.298, 11.465], [9.115, 0.636, 9.742], [9.573, 1.031, 14.67], [8.546, 9.016, 5.118], [8.875, 2.331, 12.333], [6.987, 0.029, 8.47], [0.841, 7.789, 6.974], [8.214, 6.169, 5.348], [1.482, 3.083, 5.744], [7.201, 8.9, 10.21], [3.93, 10.276, 13.84], [6.249, 7.796, 6.037], [5.566, 3.624, 6.992], [2.233, 5.204, 9.243], [4.81, 9.135, 14.669], [1.363, 1.203, 9.509], [2.477, 4.132, 6.512], [10.492, 2.224, 7.687], [6.936, 6.432, 9.518], [3.876, 0.857, 10.506], [1.604, 8.143, 11.105], [3.788, 4.936, 12.677], [5.664, 2.043, 7.305], [4.088, 3.887, 6.364], [4.992, 8.235, 8.364], [2.328, 1.325, 10.799], [6.736, 4.058, 5.944], [0.933, 5.767, 10.122], [9.41, 3.754, 5.761], [3.497, 0.297, 21.868], [6.123, 8.799, 18.336], [2.084, 5.554, 22.353], [7.488, 2.102, 16.664], [10.082, 8.997, 19.879], [8.705, 2.055, 23.832], [8.707, 9.051, 23.834], [6.556, 8.044, 16.234], [0.969, 0.304, 22.068], [6.22, 3.805, 22.068], [0.648, 9.055, 23.88], [8.488, 0.302, 16.256], [10.001, 0.303, 23.46], [2.971, 0.726, 14.706], [2.413, 2.054, 20.257], [2.086, 9.054, 22.353], [4.815, 9.132, 19.871], [8.706, 5.555, 23.835], [7.467, 5.843, 20.249], [8.617, 0.024, 19.751], [2.225, 7.473, 15.359], [9.704, 0.152, 18.047], [4.779, 6.407, 14.871], [7.552, 1.732, 20.157], [0.841, 9.374, 18.27], [6.578, 2.224, 18.521], [8.749, 7.298, 21.875], [3.455, 9.052, 23.826], [8.749, 0.299, 21.877], [0.647, 2.055, 23.881], [3.579, 7.467, 19.756], [2.225, 8.998, 20.121], [8.933, 3.664, 16.682], [6.221, 0.306, 22.067], [3.496, 3.801, 21.87], [0.968, 3.804, 22.065], [4.749, 7.304, 23.455], [8.676, 3.558, 14.654], [7.337, 9.055, 22.36], [2.084, 2.055, 22.352], [2.754, 5.578, 20.111], [5.895, 2.054, 23.881], [4.702, 1.661, 19.001], [10.042, 5.327, 16.864], [7.395, 5.325, 16.483], [4.748, 0.303, 23.453], [10.001, 3.803, 23.459], [8.642, 6.963, 16.403], [0.651, 2.707, 13.932], [0.97, 7.303, 22.067], [6.222, 7.305, 22.07], [3.413, 3.658, 19.552], [4.749, 3.804, 23.454], [5.896, 5.553, 23.882], [7.942, 3.796, 18.482], [6.705, 5.432, 18.477], [2.177, 0.307, 18.182], [7.336, 2.055, 22.36], [3.454, 2.052, 23.823], [3.456, 5.555, 23.824], [0.649, 5.553, 23.879], [10.001, 7.303, 23.459], [0.046, 2.468, 16.734], [9.052, 7.221, 19.912], [3.498, 7.3, 21.868], [4.498, 9.26, 17.306], [8.952, 8.88, 15.753], [8.746, 3.802, 21.877], [7.336, 5.555, 22.362], [5.895, 9.056, 23.881], [3.433, 0.302, 19.679], [10.491, 5.936, 19.638], [0.841, 10.005, 16.127], [1.139, 1.392, 15.48], [0.468, 8.312, 15.106], [1.297, 4.644, 12.964], [9.529, 4.782, 12.161], [3.998, 7.617, 16.268], [1.141, 5.776, 18.09], [8.504, 6.461, 12.828], [2.32, 4.139, 17.983], [7.482, 8.957, 20.203], [2.485, 7.394, 18.017], [3.165, 9.16, 12.908], [5.327, 4.021, 18.798], [0.012, 7.67, 17.319], [6.404, 4.091, 14.574], [7.157, 0.058, 18.12], [5.105, 6.85, 18.378], [6.731, 5.472, 12.743], [7.845, 7.34, 18.251], [5.124, 7.517, 11.052], [5.134, 6.571, 12.894]]}, "structure_after_r2SCAN": {"cell_angstrom": [10.5, 10.5, 29.0], "elements": "O O O Si O O Si O O Si Si Si O O Si Si O Si O Si O Si Si Si O O Si O Si O O O Si Si O O Si O O Si O O Si O O O O O O O O O O Si O Si Si O O Si O O O O O O O O Si O O O O Hf Hf O O O O O O O O Hf Hf O O Hf O O O Hf O O O O Hf Hf O O O O Hf O Hf O O O Hf O Hf Hf O O O O O Hf Hf Hf O O O Hf Hf O O Hf O Hf O O O Hf O Hf O O O O Hf O Hf O O Zr Zr Na O Zr Zr Zr O O O O O O Na O O O O O Zr", "tags": "011011110011110001000010000011011101011110111101000011001110011110001010212112212221211212111111112222111222212212111221122122111222221121122211111111111111111111111", "positions_angstrom": [[9.99, 1.163, 5.315], [7.023, 7.77, 13.658], [4.967, 0.524, 12.929], [6.334, 0.602, 7.105], [10.305, 8.162, 9.246], [7.144, 10.125, 15.198], [5.177, 1.205, 11.464], [0.663, 8.938, 13.374], [8.33, 4.993, 7.808], [7.31, 4.896, 9.072], [10.332, 1.663, 9.223], [1.79, 9.165, 12.261], [9.628, 6.455, 14.528], [10.141, 2.972, 10.168], [10.016, 8.405, 7.696], [2.273, 7.023, 6.925], [2.165, 5.665, 6.027], [9.389, 2.204, 13.742], [5.89, 4.426, 8.391], [10.462, 2.546, 6.104], [2.137, 4.033, 8.097], [7.879, 7.685, 5.882], [3.76, 3.796, 11.468], [8.198, 4.75, 6.191], [9.816, 9.944, 7.195], [5.176, 10.099, 6.553], [4.969, 8.501, 6.775], [7.59, 0.715, 6.087], [6.577, 8.667, 14.964], [7.762, 3.926, 10.265], [8.616, 7.689, 7.319], [5.076, 2.84, 11.548], [9.0, 3.452, 11.217], [0.371, 7.257, 10.458], [2.608, 6.528, 8.45], [6.641, 0.832, 10.906], [9.007, 10.452, 5.87], [2.469, 2.743, 11.494], [3.486, 4.674, 10.136], [7.59, 10.446, 9.92], [1.68, 0.24, 11.89], [3.49, 7.952, 6.331], [6.019, 7.776, 9.724], [9.657, 7.213, 11.505], [9.122, 0.6, 9.726], [9.525, 0.704, 14.441], [8.546, 9.016, 5.118], [8.749, 2.2, 12.242], [6.987, 0.029, 8.47], [0.841, 7.789, 6.974], [8.214, 6.169, 5.348], [1.482, 3.083, 5.744], [7.218, 8.873, 10.193], [4.031, 10.047, 13.847], [6.249, 7.796, 6.037], [5.566, 3.624, 6.992], [2.254, 5.192, 9.242], [4.927, 8.941, 14.688], [1.348, 1.141, 9.548], [2.477, 4.132, 6.512], [10.492, 2.224, 7.687], [6.955, 6.425, 9.517], [3.891, 0.783, 10.515], [1.624, 8.091, 11.074], [3.77, 4.887, 12.644], [5.664, 2.043, 7.305], [4.088, 3.887, 6.364], [4.992, 8.235, 8.364], [2.345, 1.242, 10.816], [6.736, 4.058, 5.944], [0.948, 5.725, 10.125], [9.41, 3.754, 5.761], [3.582, -0.218, 21.977], [6.239, 8.374, 18.447], [2.169, 5.038, 22.462], [7.597, 1.658, 16.789], [10.13, 8.539, 19.932], [8.79, 1.54, 23.942], [8.792, 8.536, 23.943], [6.591, 7.691, 16.3], [1.054, -0.211, 22.177], [6.305, 3.29, 22.177], [0.732, 8.54, 23.989], [8.787, 0.021, 16.305], [10.086, -0.212, 23.569], [2.978, 0.433, 14.69], [2.482, 1.531, 20.358], [2.17, 8.538, 22.462], [4.889, 8.656, 19.965], [8.791, 5.04, 23.944], [7.555, 5.366, 20.341], [8.661, -0.416, 19.88], [2.352, 7.531, 15.389], [9.804, -0.136, 18.24], [4.81, 6.168, 14.865], [7.601, 1.297, 20.284], [0.815, 9.015, 18.323], [6.658, 1.771, 18.624], [8.833, 6.783, 21.985], [3.54, 8.536, 23.935], [8.834, -0.216, 21.986], [0.731, 1.54, 23.99], [3.662, 6.963, 19.848], [2.297, 8.455, 20.193], [8.89, 3.295, 16.685], [6.306, -0.209, 22.177], [3.58, 3.286, 21.979], [1.052, 3.288, 22.174], [4.833, 6.788, 23.564], [8.525, 3.209, 14.668], [7.422, 8.54, 22.47], [2.168, 1.54, 22.462], [2.836, 5.07, 20.216], [5.979, 1.539, 23.99], [4.77, 1.204, 19.123], [10.122, 4.907, 16.898], [7.454, 4.962, 16.549], [4.833, -0.212, 23.562], [10.086, 3.288, 23.568], [8.756, 6.58, 16.483], [0.507, 2.53, 13.81], [1.055, 6.788, 22.176], [6.306, 6.79, 22.179], [3.482, 3.138, 19.655], [4.833, 3.288, 23.563], [5.98, 5.038, 23.991], [8.008, 3.37, 18.535], [6.773, 4.992, 18.578], [2.289, -0.254, 18.252], [7.42, 1.54, 22.469], [3.538, 1.537, 23.932], [3.54, 5.04, 23.934], [0.733, 5.038, 23.989], [10.085, 6.788, 23.568], [-0.077, 1.971, 16.569], [9.117, 6.762, 20.03], [3.582, 6.784, 21.977], [4.609, 8.888, 17.424], [8.986, 8.513, 15.902], [8.83, 3.287, 21.986], [7.421, 5.039, 22.471], [5.98, 8.541, 23.99], [3.518, -0.205, 19.766], [10.59, 5.545, 19.666], [0.595, 9.85, 16.115], [1.075, 1.097, 15.188], [0.492, 8.065, 15.128], [1.186, 4.423, 12.762], [9.464, 4.659, 12.168], [4.067, 7.32, 16.355], [1.247, 5.28, 18.141], [8.51, 6.362, 12.847], [2.339, 3.598, 18.109], [7.56, 8.465, 20.316], [2.717, 6.736, 18.004], [3.286, 8.964, 12.858], [5.389, 3.573, 18.879], [0.22, 7.297, 17.27], [6.31, 4.098, 14.638], [7.272, -0.374, 18.268], [5.262, 6.44, 18.532], [6.718, 5.392, 12.698], [7.975, 6.9, 18.326], [5.148, 7.476, 11.056], [5.139, 6.5, 12.903]]}, "run_times": ["melt and quench of 2 cells with the learned potential PET-MAD, 64 runs (165 atoms): 2,110 to 6,546 s each on 4 vCPUs (AMD EPYC, Intel Xeon).", "r²SCAN relaxation, 128 runs (165 atoms): 109 to 1,124 s each on 16 vCPUs (AMD EPYC, Intel Xeon).", "HSE06 single point, 4 runs (165 atoms): 453 to 757 s each on 16 vCPUs (AMD EPYC)."]}